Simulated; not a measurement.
{"material": "amorphous B₄₅Si₃₂Zr₂₃ oxynitride with 20% N", "nominal_atomic_percent": {"B": 17.22, "N": 12.35, "O": 49.39, "Si": 12.24, "Zr": 8.8}, "how_its_cells_were_made": "The learned potential PET-MAD-S 1.6 cooled 6 melts of about 101 atoms (starting temperature 4000 to 4300 K) at 110 to 120 K/ps, with its pressure corrected to DFT's, to 45% of their starting temperature, and then to 300 K in a few ps. VASP, in r²SCAN+rVV10 without spin, then relaxed each glass's atoms and volume at 0 K. Springs kept the hot anions from pairing. So fast a quench leaves more disorder than a real glass has, and the composition may really crystallise or unmix.", "cell": "Number 4 of 6. One cell's values scatter about the glass's.", "atoms_in_the_cell": {"B": 18, "N": 12, "O": 51, "Si": 12, "Zr": 9}, "structure": {"method": "A learned potential's quench, last relaxed in r²SCAN+rVV10 by our DFT code.", "cubic_cell_side_angstrom": 10.718, "positions_angstrom": {"B": [[7.63, 9.69, 8.57], [5.58, 1.58, 7.31], [0.66, 6.42, 6.19], [0.41, 0.15, 1.27], [4.58, 2.67, 4.77], [9.97, 6.25, 1.81], [9.9, 9.93, 8.02], [2.19, 8.82, 9.27], [4.15, 9.89, 3.59], [9.91, 2.92, 9.28], [9.31, 2.72, 4.73], [9.05, 3.63, 6.92], [6.63, 8.66, 10.44], [2.77, 0.17, 1.73], [1.91, 2.16, 4.21], [9.14, 10.6, 10.52], [7.16, 0.87, 1.3], [7.0, 3.22, 0.68]], "N": [[9.24, 3.75, 8.33], [3.19, 2.17, 4.96], [7.11, 3.89, 10.14], [1.65, 2.83, 2.97], [1.44, 10.33, 2.16], [0.3, 5.29, 1.74], [10.44, 10.61, 6.9], [9.8, 2.7, 6.13], [2.27, 7.91, 8.15], [8.91, 10.15, 9.15], [4.01, 0.14, 2.54], [6.31, 1.98, 1.01]], "O": [[2.18, 8.43, 10.58], [8.71, 6.15, 2.32], [7.86, 8.36, 0.2], [7.73, 9.25, 7.29], [5.94, 4.96, 7.85], [8.3, 0.54, 0.61], [2.81, 0.72, 0.5], [1.88, 10.12, 8.83], [9.74, 3.59, 3.79], [6.17, 7.83, 2.84], [8.12, 4.39, 6.26], [6.19, 0.87, 6.34], [5.49, 8.15, 0.28], [0.32, 1.47, 0.97], [0.97, 5.63, 7.3], [5.47, 1.94, 3.91], [0.53, 9.21, 4.71], [2.87, 10.43, 6.21], [8.66, 6.17, 9.65], [3.22, 4.86, 3.53], [10.34, 10.09, 0.37], [1.62, 1.76, 7.27], [8.42, 1.77, 4.37], [0.6, 6.49, 9.78], [2.01, 3.15, 9.66], [1.49, 7.58, 2.83], [10.26, 8.56, 7.98], [4.56, 3.64, 9.78], [5.1, 3.65, 5.5], [3.07, 9.07, 3.89], [9.75, 3.62, 10.53], [10.14, 6.82, 5.86], [4.79, 6.98, 4.96], [6.79, 5.09, 3.85], [2.89, 5.63, 9.37], [6.51, 9.49, 9.33], [6.65, 0.25, 2.43], [5.31, 9.58, 4.38], [1.79, 7.0, 5.58], [4.18, 2.82, 2.02], [6.3, 2.35, 8.17], [8.24, 9.64, 4.49], [10.33, 7.47, 1.18], [3.81, 6.99, 1.93], [0.89, 1.42, 4.85], [2.78, 4.61, 0.95], [7.16, 7.42, 5.38], [10.42, 1.71, 9.12], [7.8, 3.77, 1.72], [4.2, 1.6, 7.49], [6.19, 5.78, 1.38]], "Si": [[5.93, 3.75, 8.91], [3.12, 4.2, 10.09], [8.59, 4.58, 9.67], [2.95, 3.74, 2.39], [7.38, 5.22, 2.38], [3.01, 1.31, 6.45], [1.69, 6.38, 8.56], [5.17, 1.52, 2.29], [5.39, 7.17, 1.57], [0.22, 1.46, 6.37], [5.96, 7.99, 4.43], [1.44, 9.14, 3.39]], "Zr": [[8.95, 8.49, 5.86], [3.05, 6.71, 4.01], [7.01, 0.47, 4.56], [10.52, 3.36, 2.01], [6.4, 5.17, 5.83], [9.6, 7.85, 10.05], [1.74, 6.73, 0.91], [1.58, 1.25, 9.71], [1.47, 9.18, 6.68]]}}, "density": {"method": "The volume that VASP's r²SCAN+rVV10 gave after the learned potential's quench.", "known_error": "It was 4% from the measured density (root mean square) in 45 oxide glasses and dense films.", "g_per_cm3": 3.15}, "thermal_conductivity": {"method": "Calculated by the harmonic theory of Allen and Feldman, in r²SCAN+rVV10 without spin, by our plane-wave PAW DFT code. That relaxed the cell's atoms again at its volume, to 0.003 eV/Å, and found its force constants by perturbation theory, at 500 eV and Γ. They were interpolated to 4×4×4 wavevectors, with the long-ranged forces of the Born charges. A mode's diffusivity sums its couplings to the others by the heat flux, and we gave that sum's delta function a Gaussian's standard deviation of 1.6 meV, which is four spacings of the lower half of the modes. The modes have Bose–Einstein statistics, and the structure is frozen at every temperature. Anharmonicity, the long free paths of sound waves, any electrons' heat and a film's interfaces are left out.", "known_error": "It usually reads low, and it failed its check on films. For about 55 bulk oxide glasses at room temperature, it gave a median 0.8 of the measured value, and 0.65 to 1.1 for eight in ten. About a quarter of those were measured as diffusivities, which we multiplied by our own heat capacities. For 19 oxide and nitride films the median was 0.8 too, but that range was 0.5 to 1.6, and it predicted the changes between one laboratory's films no better than assuming none. In–Zn and In–Ga–Zn oxides read 0.45 to 0.75, and no oxide of Hf or Zr could be checked. Other temperatures are nearly unchecked, and the cold values can be much lower still, as Si₃N₄'s was at 100 K.", "at_300_k_w_per_m_k": 0.736, "along_x_y_and_z_at_300_k_w_per_m_k": [0.78, 0.651, 0.778], "by_temperature_w_per_m_k": {"100 K": 0.374, "150 K": 0.51, "200 K": 0.607, "250 K": 0.68, "300 K": 0.736, "400 K": 0.819, "500 K": 0.875, "600 K": 0.913}}, "dielectric_response": {"method": "Perturbation theory in r²SCAN+rVV10 by our DFT code, on a shifted 2×2×2 mesh, with the ions' part from the harmonic modes at Γ. One soft mode can dominate that part in a cell.", "known_error": "These weren't themselves checked against measurements. In 356 oxide cells both constants were a median 2% above those of a method in VASP, whose static constant erred by about 25% against measured oxides. That one was 1.6 to 1.8 times too high for five of nine films with much La or Zr, and only 0.4 to 0.6 of the four highest measured constants, those of Nb₂O₅, SrTa₂O₆, LaLuO₃ and a bismuth borate.", "electronic_dielectric_constant": 3.19, "static_dielectric_constant": 8.71, "mean_born_charges_e": {"B": 2.31, "N": -2.16, "O": -1.96, "Si": 3.47, "Zr": 4.73}}, "run_times": ["r²SCAN+rVV10 relaxation, perturbation theory with a field and Allen–Feldman sums in our DFT code (102 atoms): 371 s on 16 vCPUs (AMD EPYC)."]}